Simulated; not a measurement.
{"formula": "InGaAlSb3", "space_group": "Imm2", "property": "lattice thermal conductivity", "of": {"temperature_K": 600}, "method": {"name": "the phonons' Boltzmann equation with three-phonon, four-phonon and isotope scattering, and wave-like tunnelling between branches, on forces from r²SCAN+rVV10", "program": "The DFT code, phono3py 4.13 and FourPhonon 1.3, with our own scripts for the force constants", "known_error": "In our test of r²SCAN near 300 K on 44 crystals that are bonded in three dimensions, it lay typically 13% above single crystals' measured values and 50% above polycrystals', and one in ten was off by a factor of 2."}, "notes": ["In and Ga are ordered here on sites with like surroundings, over which a real sample may mix them at random. The conductivity is the ordered model's. Scattering by disorder is left out, so the disordered alloy's may be several times lower, above all where it mixes unlike masses.", "The conductivity is a mean over directions, for the perfect lattice as it is at 0 K, whether or not that survives to this temperature.", "The force constants were fitted to the forces in 244 randomly displaced supercells, with Born charges found by perturbation theory with r²SCAN.", "The strongest bonds set the cubic forces' share, which says little of a loosely held atom.", "The carriers' medians are weighted by the heat that each mode carries, and that of the free path needn't be the product of the other two. These medians follow whichever modes still carry the heat, so more scattering can raise them.", "Branches are counted from the lowest at each wavevector.", "The phonons' mesh has 1,734 wavevectors, and a listed mode's share of the heat is that of all its equivalent wavevectors together. The modes nearest Γ also stand for the longer waves that the mesh misses, so their shares, and those of the lowest frequencies, depend on the mesh. The four-phonon rates are sampled at random, so the lifetime and share of a mode that is scattered mostly that way can be far off.", "Tunnelling between branches is in the conductivity, and is left out of the shares of the heat and of the medians.", "The grains' walls are taken to scatter every phonon. The values by axis within one grain have the bulk crystal's tunnelling.", "An element's sites are numbered in the order in which the structure lists them.", "Wavevectors q are in the reciprocal axes of the conventional cell.", "The values leave out spin–orbit coupling.", "The remaining notes are on the crystal's structure and ground state.", "Without spin–orbit coupling, a narrow gap in r²SCAN+rVV10 of a compound of Sb, Te, Hg or Tl can be too wide as well as too narrow.", "With spin–orbit coupling a gap in r²SCAN+rVV10 is usually too narrow, so it needn't be nearer the real one than the gap without."], "values": {"conductivity_W_per_m_K": 6.2, "conductivity_by_axis_W_per_m_K": {"a": 7.0, "b": 7.2, "c": 4.5}, "isotopically_pure_conductivity_W_per_m_K": 6.2, "conductivity_in_100_nm_grains_W_per_m_K": 3.1, "conductivity_by_axis_within_one_100_nm_grain_W_per_m_K": {"a": 3.7, "b": 3.8, "c": 1.9}, "frequency_below_which_heat_is_carried_in_100_nm_grains_cm-1": {"50%": 49, "90%": 106}, "percent_of_heat_by_the_lowest_three_branches_in_100_nm_grains": 52, "lattice_thermal_diffusivity_mm2_per_s": 4.7, "isochoric_heat_capacity_MJ_per_m3_K": 1.33, "heat_carriers": {"median_free_path_nm": 110, "median_speed_km_per_s": 2.1, "median_lifetime_ps": 48, "percent_of_heat_capacity_that_carries_half_the_heat": 0.85}, "frequency_below_which_heat_is_carried_cm-1": {"50%": 33, "90%": 81}, "percent_of_heat_by_frequency_cm-1": {"0 to 20": 22, "20 to 40": 39, "40 to 60": 19, "60 to 80": 9, "80 to 100": 4, "100 to 120": 3, "over 120": 3}, "percent_of_heat_by_branch": {"1": 26, "2": 25, "3": 21, "4": 7, "5": 6, "6": 4, "7 to 18": 12}, "modes_that_carry_the_most_heat": [{"branch": 3, "at": "q = (1/17, 0, 0)", "equivalent_wavevectors": 2, "frequency_cm-1": 19, "speed_km_per_s": 4.2, "lifetime_ps": 270, "percent_of_heat": 3.2}, {"branch": 3, "at": "q = (0, 1/17, 0)", "equivalent_wavevectors": 2, "frequency_cm-1": 19, "speed_km_per_s": 4.3, "lifetime_ps": 260, "percent_of_heat": 3.2}, {"branch": 2, "at": "q = (1/17, 1/17, 0)", "equivalent_wavevectors": 4, "frequency_cm-1": 17, "speed_km_per_s": 2.4, "lifetime_ps": 330, "percent_of_heat": 2.4}, {"branch": 3, "at": "q = (1/17, 1/17, 0)", "equivalent_wavevectors": 4, "frequency_cm-1": 25, "speed_km_per_s": 3.8, "lifetime_ps": 130, "percent_of_heat": 2.4}, {"branch": 3, "at": "q = (0, 0, 1/3)", "equivalent_wavevectors": 2, "frequency_cm-1": 23, "speed_km_per_s": 3.9, "lifetime_ps": 160, "percent_of_heat": 2.3}, {"branch": 2, "at": "q = (1/17, 1/17, 1/3)", "equivalent_wavevectors": 8, "frequency_cm-1": 22, "speed_km_per_s": 2.5, "lifetime_ps": 110, "percent_of_heat": 1.6}, {"branch": 1, "at": "q = (1/17, 1/17, 1/3)", "equivalent_wavevectors": 8, "frequency_cm-1": 15, "speed_km_per_s": 1.8, "lifetime_ps": 190, "percent_of_heat": 1.4}, {"branch": 1, "at": "q = (1/17, 0, 1/3)", "equivalent_wavevectors": 4, "frequency_cm-1": 15, "speed_km_per_s": 2.1, "lifetime_ps": 220, "percent_of_heat": 1.4}], "heat_capacity_weighted_anharmonic_linewidth_percent_of_frequency": 1.5, "cubic_forces_at_classical_thermal_displacements_percent_of_harmonic": 25, "four_phonon_percent_of_heat_carrying_phonons_scattering": 29, "tunnelling_percent_of_conductivity": 1}, "structure": {"cell": {"a": 4.417, "b": 4.424, "c": 18.834}, "sites": [["In", "2a", 0, 0, 0], ["Ga", "2a", 0, 0, 0.3305], ["Al", "2a", 0, 0, 0.6705], ["Sb", "2b", 0, 0.5, 0.2509], ["Sb", "2b", 0, 0.5, 0.5911], ["Sb", "2b", 0, 0.5, 0.9095]], "relaxed_in": "r²SCAN+rVV10", "starting_structure": "a calculated one from the Materials Project"}, "ground_state": {"method": "r²SCAN+rVV10", "program": "dft", "energy_above_hull_meV_per_atom": 13, "magnetic_order": "none"}, "notes_on_the_results": {"notes": ["The conductivity would be 49% higher without four-phonon scattering, and 1% lower in the relaxation-time approximation.", "Our own correction for the longest sound waves, which phono3py's mesh samples poorly, gives 12% of the conductivity.", "By the fitted force constants, the lowest optical mode at Γ is 44 cm⁻¹, moving the atoms mostly along b, with 55% of its kinetic energy on Sb (25% on Sb3 and 15% on Sb2) and 34% on In; and the lowest mode of the waves that double the cell, at the zone-boundary point q = (0, 0, 1), is 33 cm⁻¹, moving the atoms mostly along b, with 50% of its kinetic energy on Sb (41% on Sb3) and 43% on In. Under 40 cm⁻¹ the fit can be off by tens of cm⁻¹, and can hide a weak instability.", "A separate calculation of its harmonic spectrum, by frozen waves, found no imaginary mode at its own wavevectors."]}, "run_times": {"this_property": ["Drawing of randomly displaced supercells: 2 s on 4 vCPUs (AMD EPYC).", "r²SCAN+rVV10 single point, 106 runs: from 7 s (30 atoms, 8 k-points) to 23 s (30 atoms, 3×3×3 k-mesh) on 16 vCPUs (AMD EPYC), summing to 18 min.", "r²SCAN+rVV10 single point, 142 runs: from 11 s (18 atoms, 12 k-points) to 33 s (18 atoms, 16 k-points) on 4 vCPUs (AMD EPYC), summing to 46 min.", "r²SCAN DFPT permittivity and Born charges with their ground state (6 atoms, 200 k-points, further k-points of its own for the field's response): 41 s on 16 vCPUs (AMD EPYC).", "phono3py and FourPhonon, phonon Boltzmann transport with three-phonon scattering and randomly sampled four-phonon processes, after a fit of force constants to given forces (6 atoms, 1,734 three-phonon q-points): 3.3 min on 16 vCPUs (Intel Xeon).", "Together these used 9.1 vCPU-hours."]}}